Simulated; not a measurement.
{"material": "amorphous SiO₂/largely crystalline HfO₂ with an oxide layer of 75% Al and 25% P", "family": "dipole layers between amorphous silica and largely crystalline hafnia", "design": {"dopant": "Al", "codopant": "P", "share": 25}, "added_cations_1e14_per_cm2": {"Al": 5.44, "P": 1.81}, "method": "Learned potentials made this structure. NEP89 quenched the two films, and PET-MAD relaxed them, and then, with every mass set to 25 u, melted the middle of the stack at 5000 K, held it at 3200 K for 4.5 ps, cooled it to 1400 K in 9 ps and then to 100 K, and relaxed it. r²SCAN at 500 eV (PAW, Γ point, dipole correction) then relaxed it for up to 12 steps, towards 0.12 eV/Å. Atoms tagged 0 stayed where the potentials put them, and those tagged 2 moved as one body. The undoped stacks' and crystalline oxides' values were calculated beforehand in the DFT code, with the same PAW files. A threshold shift is the vacuum step of a blank, which is the same stack with a layer of HfO₂, less this stack's. In trials with P alone, no chain of bonds joined the silica to the hafnia in 3 of 16 cells. The shift of such a cell is that of two separate faces with the oxide between them, and not of a bonded gate stack.", "check_against_measurements": "This method missed its check: for six elements, differences between mean shifts were 0.32 V off, where 0.25 was allowed and predicting no change gives 0.44. That supports a large change's direction, and not its size. The other quantities are unchecked. Measured with Al alone, in other stacks: +40 mV for each 10¹⁴/cm² (Suarez-Segovia et al., IEEE Electron Device Letters), and +0.12 V for 0.56 nm of its oxide (Zheng et al., IEEE Transactions on Electron Devices, 2022). No measured shift was compared for P.", "limits": "There is no silicon channel, gate metal or fixed charge, and the layer was put at the interface by hand. The potentials have no explicit long-range electrostatics. PET-MAD's energies favour large dipoles more than r²SCAN's do, so it probably exaggerates differences between layers. The slab's free faces can set its gap. The melt's height is fixed by an assumed volume for each oxide, which the added thickness mostly repeats.", "note": "This is one small glass. Its step scatters from glass to glass by 0.6 to 1.2 V, depending on the layer, so only the mean of many is a prediction. A state's shares are as the DFT code divides it among the atoms, and another division would give other shares.", "zero_of_the_shifts": "The blank only adds HfO₂ to HfO₂, which should shift nothing, yet its vacuum step lies 0.26 ± 0.05 V from that of the stack with no layer, for an unknown cause. So the zero of these shifts is unsure by about that much, and those from the blank were mostly more negative than the measured ones.", "threshold_shift_of_all_cells_V": {"mean": 0.041, "standard_error": 0.094, "cells": 127, "mean_from_the_stack_with_no_layer": 0.302}, "r2SCAN": {"vacuum_step_hafnia_less_silica_eV": -1.429, "slab_gap_eV": 4.317, "highest_filled_state_shares": {"Si": 0.01, "O": 0.95, "Hf": 0.02, "Al": 0.01, "P": 0.0}, "lowest_empty_state_shares": {"Si": 0.0, "O": 0.4, "Hf": 0.6, "Al": 0.0, "P": 0.0}, "threshold_shift_V": -0.546, "largest_force_left_eV_per_angstrom": 0.106, "dopants": {"Al": {"effective_coordination_number": 4.12, "oxygen_bond_angstrom": 1.802, "share_of_its_oxygens_on_Si": 0.36, "share_of_its_oxygens_on_Hf": 0.45}, "P": {"effective_coordination_number": 3.95, "oxygen_bond_angstrom": 1.537, "share_of_its_oxygens_on_Si": 0.25, "share_of_its_oxygens_on_Hf": 0.25}}, "Si_O_Si_bridges": 40, "oxygens_on_one_Si": 16, "O_O_bonds": 0}, "structure_from_the_learned_potentials": {"cell_angstrom": [10.5, 10.5, 29.0], "elements": "Si Si O O O Si O Si Si O O Si O O Si O O O O O O Si O O Si Si Si Si O O O Si O O O O Si O Si O O O O O Si O O O Si O O Si O Si O O Si O O O Si O Si O O O O O Si O Si O O O O Hf O Hf O Hf O O Hf O Hf Hf O O Hf O O O Hf O Hf O Hf O O O Hf O Hf O Hf Hf O Hf O O O O O O O O O O O O Hf O O O O Hf Hf O O Hf O O O Hf Hf Hf O Hf O O Hf O O O Al O O O Al O Al O O O O Al O Al O P O P O O O Al", "tags": "0110110001000111101101101011110110011101111111001001001110100000110001002121111122221222211212122111112211122121112121212212121212222122211122111111111111111111111111", "positions_angstrom": [[5.265, 9.789, 6.311], [7.728, 5.711, 9.45], [10.356, 9.226, 13.856], [4.364, 3.748, 6.716], [8.904, 5.205, 10.518], [9.594, 7.821, 13.999], [2.082, 4.79, 7.366], [4.171, 7.804, 8.324], [0.012, 1.104, 7.038], [2.976, 0.363, 9.672], [4.382, 6.175, 8.044], [0.307, 8.926, 6.046], [2.952, 1.602, 7.521], [9.529, 1.822, 13.904], [8.257, 7.963, 11.136], [8.021, 3.643, 13.028], [0.264, 6.739, 14.367], [5.263, 8.869, 7.688], [9.983, 3.032, 11.402], [10.422, 0.67, 16.044], [6.665, 4.502, 8.836], [3.859, 9.861, 10.574], [1.783, 2.905, 9.267], [0.81, 10.486, 6.15], [9.104, 1.415, 15.426], [8.231, 9.89, 6.283], [3.125, 5.717, 16.558], [6.477, 10.293, 12.079], [2.844, 4.843, 13.009], [3.128, 10.142, 12.014], [0.596, 0.721, 8.536], [6.671, 2.895, 12.537], [0.148, 4.167, 13.643], [3.448, 6.298, 5.675], [4.139, 8.991, 5.385], [8.868, 7.445, 12.566], [2.962, 1.118, 12.723], [6.458, 3.08, 10.95], [2.056, 1.378, 8.854], [5.364, 10.366, 10.897], [9.323, 8.186, 9.904], [3.986, 8.555, 14.66], [5.957, 9.302, 13.318], [5.464, 3.622, 13.287], [10.318, 4.35, 10.483], [2.873, 2.446, 11.795], [1.498, 8.148, 5.255], [10.365, 4.466, 8.843], [9.587, 3.167, 13.012], [6.758, 9.815, 5.624], [2.825, 8.132, 7.466], [5.554, 3.603, 9.745], [8.307, 6.558, 8.136], [2.994, 7.885, 5.858], [3.928, 8.37, 9.867], [1.692, 1.027, 13.65], [2.82, 4.084, 11.518], [8.932, 0.849, 6.675], [7.689, 9.455, 11.451], [9.318, 9.075, 5.357], [3.603, 5.219, 6.936], [0.397, 2.699, 6.927], [4.455, 2.186, 7.322], [5.073, 0.924, 6.485], [4.134, 4.243, 10.44], [1.372, 4.748, 10.967], [5.297, 2.321, 8.721], [10.45, 8.149, 7.465], [1.056, 3.74, 8.036], [7.138, 6.917, 10.468], [9.045, 8.014, 8.294], [8.076, 9.159, 7.716], [2.069, 5.639, 23.685], [2.113, 1.695, 20.014], [9.065, 5.639, 23.682], [1.928, 8.47, 18.327], [6.866, 1.898, 18.466], [3.844, 5.947, 19.59], [2.071, 4.471, 20.06], [9.058, 3.182, 18.316], [9.058, 2.829, 23.741], [2.064, 0.388, 23.691], [0.316, 1.68, 23.319], [0.32, 0.427, 21.736], [7.22, 5.964, 16.026], [9.071, 9.518, 22.222], [9.07, 0.39, 23.693], [0.315, 3.153, 21.933], [3.817, 6.928, 23.317], [0.242, 4.641, 18.028], [5.414, 7.04, 19.818], [5.566, 8.078, 23.744], [7.105, 5.985, 19.463], [5.562, 0.388, 23.678], [3.779, 0.428, 19.593], [7.325, 0.421, 21.735], [2.068, 4.266, 22.214], [8.939, 7.07, 19.625], [3.469, 3.063, 15.226], [3.998, 2.126, 18.451], [5.648, 3.265, 17.715], [0.467, 2.149, 18.21], [9.062, 4.264, 22.216], [7.303, 5.675, 21.735], [0.156, 5.899, 19.648], [2.15, 3.126, 18.61], [0.26, 9.638, 18.336], [5.56, 4.268, 22.218], [2.069, 2.831, 23.742], [5.606, 10.168, 20.06], [2.067, 8.081, 23.743], [1.961, 6.996, 19.767], [2.122, 9.704, 20.054], [5.387, 4.468, 19.735], [7.321, 8.399, 21.932], [2.014, 8.9, 16.264], [5.562, 5.636, 23.696], [9.109, 9.68, 20.15], [3.805, 0.419, 21.73], [3.23, 0.579, 15.859], [5.568, 9.51, 22.214], [5.559, 2.829, 23.742], [3.716, 9.596, 18.048], [3.818, 8.395, 21.924], [9.042, 1.68, 19.716], [3.812, 1.679, 23.311], [1.123, 10.188, 14.962], [3.814, 3.143, 21.917], [3.289, 6.961, 17.587], [7.316, 6.928, 23.319], [0.32, 8.399, 21.922], [0.321, 5.676, 21.73], [7.309, 3.149, 21.923], [0.331, 0.666, 19.657], [0.32, 6.932, 23.313], [2.068, 9.517, 22.216], [3.821, 5.672, 21.733], [7.447, 0.322, 19.528], [4.295, 1.213, 13.758], [8.001, 9.5, 17.911], [7.312, 1.682, 23.313], [9.072, 8.079, 23.745], [3.543, 4.558, 17.696], [9.123, 4.496, 20.077], [7.68, 9.367, 16.168], [5.895, 4.396, 15.954], [7.379, 4.452, 18.073], [8.502, 7.992, 15.281], [3.765, 9.381, 16.281], [8.774, 2.618, 16.446], [0.05, 5.854, 16.613], [5.407, 1.776, 16.065], [3.949, 5.823, 15.226], [0.15, 7.221, 17.795], [5.88, 9.147, 15.885], [9.34, 8.559, 18.683], [6.815, 1.251, 12.659], [4.622, 4.352, 14.582], [6.139, 7.073, 14.475], [5.499, 8.442, 14.509], [1.633, 5.369, 15.907], [4.141, 1.68, 15.25], [7.934, 0.336, 15.357], [9.033, 5.386, 16.003], [6.986, 6.941, 17.65], [1.344, 5.332, 13.998]]}, "structure_after_r2SCAN": {"cell_angstrom": [10.5, 10.5, 29.0], "elements": "Si Si O O O Si O Si Si O O Si O O Si O O O O O O Si O O Si Si Si Si O O O Si O O O O Si O Si O O O O O Si O O O Si O O Si O Si O O Si O O O Si O Si O O O O O Si O Si O O O O Hf O Hf O Hf O O Hf O Hf Hf O O Hf O O O Hf O Hf O Hf O O O Hf O Hf O Hf Hf O Hf O O O O O O O O O O O O Hf O O O O Hf Hf O O Hf O O O Hf Hf Hf O Hf O O Hf O O O Al O O O Al O Al O O O O Al O Al O P O P O O O Al", "tags": "0110110001000111101101101011110110011101111111001001001110100000110001002121111122221222211212122111112211122121112121212212121212222122211122111111111111111111111111", "positions_angstrom": [[5.265, 9.789, 6.311], [7.708, 5.697, 9.418], [10.341, 8.926, 13.639], [4.364, 3.748, 6.716], [8.86, 5.172, 10.5], [9.523, 7.56, 13.834], [2.082, 4.79, 7.366], [4.171, 7.804, 8.324], [0.012, 1.104, 7.038], [2.979, 0.312, 9.597], [4.382, 6.175, 8.044], [0.307, 8.926, 6.046], [2.952, 1.602, 7.521], [9.387, 1.496, 13.636], [8.195, 7.911, 11.061], [7.983, 3.494, 13.003], [0.143, 6.415, 14.157], [5.263, 8.869, 7.688], [9.892, 2.927, 11.282], [10.26, 0.324, 15.785], [6.665, 4.502, 8.836], [3.796, 9.782, 10.518], [1.794, 2.911, 9.264], [0.81, 10.486, 6.15], [8.945, 1.056, 15.145], [8.231, 9.89, 6.283], [3.019, 5.449, 16.352], [6.412, 10.185, 12.005], [2.847, 4.588, 12.962], [2.966, 9.984, 11.899], [0.596, 0.721, 8.536], [6.639, 2.764, 12.458], [0.156, 3.792, 13.603], [3.448, 6.298, 5.675], [4.139, 8.991, 5.385], [8.74, 7.26, 12.438], [2.822, 0.972, 12.574], [6.516, 3.004, 10.873], [2.056, 1.378, 8.854], [5.282, 10.315, 10.852], [9.32, 8.152, 9.895], [3.868, 8.258, 14.354], [5.873, 9.097, 13.14], [5.373, 3.457, 13.114], [10.251, 4.296, 10.466], [2.784, 2.291, 11.633], [1.498, 8.148, 5.255], [10.365, 4.466, 8.843], [9.522, 2.927, 12.904], [6.758, 9.815, 5.624], [2.825, 8.132, 7.466], [5.573, 3.579, 9.729], [8.307, 6.558, 8.136], [2.994, 7.885, 5.858], [3.897, 8.288, 9.861], [1.558, 0.904, 13.505], [2.782, 3.931, 11.421], [8.932, 0.849, 6.675], [7.654, 9.404, 11.369], [9.318, 9.075, 5.357], [3.603, 5.219, 6.936], [0.397, 2.699, 6.927], [4.455, 2.186, 7.322], [5.073, 0.924, 6.485], [4.122, 4.165, 10.412], [1.304, 4.667, 11.022], [5.297, 2.321, 8.721], [10.45, 8.149, 7.465], [1.056, 3.74, 8.036], [7.067, 6.898, 10.381], [9.045, 8.014, 8.294], [8.076, 9.159, 7.716], [1.919, 5.268, 23.372], [1.96, 1.35, 19.703], [8.914, 5.268, 23.369], [1.781, 8.142, 18.048], [6.733, 1.579, 18.214], [3.705, 5.609, 19.318], [1.908, 4.113, 19.76], [8.91, 2.825, 18.024], [8.908, 2.458, 23.428], [1.913, 0.017, 23.378], [0.166, 1.309, 23.006], [0.169, 0.056, 21.423], [7.079, 5.615, 15.75], [8.921, 9.147, 21.909], [8.919, 0.019, 23.38], [0.165, 2.782, 21.62], [3.666, 6.558, 23.004], [0.088, 4.299, 17.715], [5.286, 6.685, 19.533], [5.416, 7.708, 23.432], [6.978, 5.647, 19.17], [5.412, 0.017, 23.365], [3.641, 0.1, 19.293], [7.174, 0.05, 21.422], [1.917, 3.895, 21.901], [8.803, 6.724, 19.344], [3.358, 2.774, 15.078], [3.86, 1.806, 18.171], [5.52, 2.951, 17.465], [0.318, 1.804, 17.908], [8.912, 3.893, 21.903], [7.152, 5.304, 21.422], [0.016, 5.542, 19.343], [2.001, 2.779, 18.309], [0.106, 9.296, 18.03], [5.409, 3.898, 21.905], [1.919, 2.46, 23.429], [5.456, 9.817, 19.755], [1.916, 7.71, 23.43], [1.804, 6.645, 19.473], [1.974, 9.365, 19.753], [5.26, 4.117, 19.456], [7.171, 8.028, 21.62], [1.904, 8.582, 15.985], [5.412, 5.266, 23.383], [8.963, 9.32, 19.846], [3.654, 0.048, 21.417], [3.143, 0.267, 15.596], [5.417, 9.139, 21.901], [5.409, 2.458, 23.429], [3.566, 9.287, 17.765], [3.668, 8.024, 21.612], [8.902, 1.319, 19.418], [3.661, 1.308, 22.998], [1.052, 9.946, 14.737], [3.664, 2.772, 21.604], [3.2, 6.689, 17.366], [7.166, 6.557, 23.006], [0.169, 8.028, 21.61], [0.171, 5.305, 21.417], [7.159, 2.778, 21.61], [0.182, 0.318, 19.35], [0.169, 6.562, 23.0], [1.918, 9.146, 21.903], [3.671, 5.301, 21.42], [7.297, -0.025, 19.233], [4.198, 1.023, 13.535], [7.851, 9.172, 17.638], [7.162, 1.311, 23.0], [8.922, 7.708, 23.432], [3.403, 4.273, 17.471], [8.985, 4.136, 19.774], [7.536, 9.028, 15.916], [5.722, 4.091, 15.728], [7.256, 4.129, 17.781], [8.437, 7.697, 15.096], [3.659, 9.049, 16.009], [8.59, 2.253, 16.16], [-0.1, 5.523, 16.318], [5.33, 1.451, 15.83], [3.877, 5.611, 15.055], [-0.004, 6.884, 17.507], [5.719, 8.812, 15.67], [9.192, 8.204, 18.376], [6.752, 1.132, 12.599], [4.406, 4.119, 14.342], [6.053, 6.806, 14.181], [5.384, 8.156, 14.254], [1.543, 5.101, 15.698], [4.053, 1.403, 15.045], [7.788, -0.035, 15.05], [8.887, 5.044, 15.711], [6.884, 6.62, 17.361], [1.271, 5.058, 13.831]]}, "run_times": ["melt and quench of 2 cells with the learned potential PET-MAD, 64 runs (166 atoms): 2,057 to 5,194 s each on 4 vCPUs (AMD EPYC, Intel Xeon).", "r²SCAN relaxation, 127 runs (166 atoms): 99 to 726 s each on 16 vCPUs (AMD EPYC, Intel Xeon).", "HSE06 single point, 4 runs (166 atoms): 439 to 823 s each on 16 vCPUs (AMD EPYC, Intel Xeon)."]}